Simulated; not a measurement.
{"formula": "Y2CuAuAl6", "space_group": "P4mm", "property": "relaxed structure and formation energy", "method": {"name": "r²SCAN", "program": "our DFT code", "known_error": "On alloys and other crystals with few anions or none in our tests, it missed measured formation enthalpies by 0.05 eV per atom and volumes by 1.5% on average. Its competing phases and elements may have used any of our builds. Put on one zero, their energies agreed within 0.13 meV per atom in nine of ten, but about one magnetic run in fifty ended in another state."}, "notes": ["A learned potential took the relaxation's first steps, and DFT finished it. No distortion of lower symmetry was looked for, except any that an order of spins or orbitals brings, so the crystal may be unstable against one.", "The values with spin–orbit coupling rest on a further run, with no atom moved. All the others leave it out. In our tests on six compounds, our DFT code and VASP differed by 0.01 eV per atom on average in the coupling's effect on the formation energy.", "The hull is built from a list of measured and predicted phases of these elements, in the same method. Most of those were relaxed by a learned potential and then loosely by DFT, which in a few left the potential's cell as it was.", "In our tests the cohesive energies of 22 transition metals missed by 0.4 eV per atom on average, and a compound carries its elements' errors in proportion.", "The states at the Fermi level are averaged over about 0.1 eV.", "A label such as Y1 counts that element's sites, in the structure's order.", "The formation energy is relative to hcp Y (ferromagnetic in r²SCAN, unlike the real metal; the moments lower that metal by about 40 meV per Y atom), fcc Cu, fcc Au and fcc Al.", "Our list of phases has no other structure of this formula, so none was compared."], "structure": {"cell": {"a": 4.148, "c": 10.906}, "sites": [["Y", "1a", 0, 0, 0], ["Y", "1b", 0.5, 0.5, 0.4854], ["Cu", "1a", 0, 0, 0.3635], ["Au", "1b", 0.5, 0.5, 0.8676], ["Al", "1a", 0, 0, 0.578], ["Al", "1b", 0.5, 0.5, 0.092], ["Al", "2c", 0.5, 0, 0.2456], ["Al", "2c", 0.5, 0, 0.732]], "relaxed_in": "r²SCAN", "before_relaxation": {"source": "a guess, made by putting other elements into another crystal's structure, and relaxing or resizing it with learned potentials", "space_group": "P4mm", "cell": {"a": 4.197, "c": 10.672}, "sites": [["Y", "1a", 0, 0, 0], ["Y", "1b", 0.5, 0.5, 0.4894], ["Cu", "1a", 0, 0, 0.3611], ["Au", "1b", 0.5, 0.5, 0.8646], ["Al", "1a", 0, 0, 0.5792], ["Al", "1b", 0.5, 0.5, 0.0931], ["Al", "2c", 0.5, 0, 0.247], ["Al", "2c", 0.5, 0, 0.7333]]}}, "values": {"formation_energy_eV_per_atom": -0.567, "energy_above_hull_meV_per_atom": 1, "cohesive_energy_eV_per_atom": 4.28, "band_gap_eV": 0.0, "states_at_fermi_level_per_eV_per_atom": 0.25, "unenhanced_sommerfeld_coefficient_mJ_per_K2_per_mol_of_atoms": 0.58, "density_g_per_cm3": 5.31, "volume_Å3_per_atom": 18.76, "magnetic_order": "none", "formation_energy_with_spin_orbit_eV_per_atom": -0.578, "band_gap_with_spin_orbit_eV": 0.0, "states_at_fermi_level_with_spin_orbit_per_eV_per_atom": 0.24, "dimensions_of_bonding": 3, "is_polar": true, "nearest_neighbours_Å": {"Cu–Al": 2.34, "Au–Al": 2.45, "Y–Al": 3.1}, "neighbours": {"Y1": "12 Al (4 at 3.10, 4 at 3.39 and 4 at 3.58 Å) and 4 Au at 3.27 Å", "Y2": "12 Al (4 at 3.10, 4 at 3.34 and 4 at 3.40 Å) and 4 Cu at 3.22 Å", "Cu": "5 Al (1 at 2.34 and 4 at 2.44 Å) and 4 Y at 3.22 Å", "Au": "5 Al (1 at 2.45 and 4 at 2.55 Å) and 4 Y at 3.27 Å", "Al1": "1 Cu at 2.34 Å, 4 Al at 2.67 Å and 4 Y at 3.10 Å", "Al2": "1 Au at 2.45 Å, 4 Al at 2.67 Å and 4 Y at 3.10 Å", "Al3": "2 Cu at 2.44 Å, 6 Al (2 at 2.67 and 4 at 2.93 Å) and 4 Y (2 at 3.34 and 2 at 3.39 Å) [distorted cuboctahedron]", "Al4": "2 Au at 2.55 Å, 6 Al (2 at 2.67 and 4 at 2.93 Å) and 4 Y (2 at 3.40 and 2 at 3.58 Å) [distorted cuboctahedron]"}, "lowest_mixture_of_other_formulas": [{"formula": "YAuAl3", "space_group": "I4mm", "share_of_atoms": 0.5, "formation_energy_eV_per_atom": -0.65, "structure_is_by_analogy": true}, {"formula": "YCuAl3", "space_group": "I4mm", "share_of_atoms": 0.5, "formation_energy_eV_per_atom": -0.487, "structure_is_by_analogy": true}], "energy_above_that_mixture_meV_per_atom": 1}, "notes_on_the_results": {"notes": ["The relaxed crystal is itself among the listed phases, one built by analogy with a form of Ce₂CuAuAl₆.", "No lower state came from starting with parallel spins."]}, "run_times": {"relaxation_and_ground_state": ["The learned potential PET-MAD, first guess at the structure, which DFT may not use (10 atoms): 10 s on 4 vCPUs (AMD EPYC).", "Our DFT code, r²SCAN single point, 5 runs (10 atoms): from 8 s (196 k-points, light settings) to 18 s (196 k-points, spin-polarised, light settings) on 4 vCPUs (AMD EPYC), summing to 74 s.", "Our DFT code, r²SCAN relaxation (10 atoms, 196 k-points, 6 steps): 20 s on 4 vCPUs (AMD EPYC).", "Our DFT code, r²SCAN single point with band energies (10 atoms, 256 k-points, bands at 115 k-points): 7 s on 16 vCPUs (AMD EPYC).", "Our DFT code, r²SCAN single point with density of states (10 atoms, 147 k-points, 1,176-point k-mesh for the density of states): 17 s on 4 vCPUs (AMD EPYC).", "Our DFT code, r²SCAN+SOC single point with density of states (10 atoms, 147 k-points, 1,176-point k-mesh for the density of states): 26 s on 16 vCPUs (AMD EPYC).", "Together these used 17 vCPU-minutes."]}}